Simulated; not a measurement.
{"material": "amorphous Fe₄₈P₂₁Co₁₇B₁₄", "nominal_atomic_percent": {"B": 14.0, "Co": 17.0, "Fe": 48.0, "P": 21.0}, "how_its_cells_were_made": "The learned potential PET-OMat-S 1.0 cooled 4 melts of about 100 atoms (starting temperature 2400 to 2500 K) at 66 to 70 K/ps, with its pressure corrected to DFT's, to 45% of their starting temperature, and then to 300 K in a few ps. VASP, in r²SCAN at one k-point, with collinear spin from a ferromagnetic start, then relaxed each glass's atoms and volume at 0 K. So fast a quench leaves more disorder than a real glass has, and the composition may really crystallise or unmix.", "cell": "Number 2 of 4. One cell's values scatter about the glass's.", "atoms_in_the_cell": {"B": 14, "Co": 17, "Fe": 48, "P": 21}, "structure": {"method": "A learned potential's quench, relaxed in r²SCAN by VASP.", "cubic_cell_side_angstrom": 10.274, "positions_angstrom": {"B": [[1.94, 3.76, 7.05], [4.47, 4.19, 8.1], [0.15, 2.78, 3.52], [2.49, 3.86, 0.11], [3.49, 9.67, 4.4], [0.83, 4.02, 0.63], [6.0, 3.85, 8.85], [10.16, 5.39, 5.32], [0.86, 9.96, 0.77], [3.48, 1.05, 9.8], [7.08, 6.98, 7.5], [1.52, 1.88, 4.27], [5.91, 9.74, 8.7], [9.33, 5.04, 8.44]], "Co": [[7.85, 8.31, 4.71], [4.38, 4.69, 10.06], [0.75, 1.73, 7.75], [9.88, 0.35, 9.52], [3.17, 8.71, 6.14], [8.86, 7.12, 8.61], [4.03, 8.12, 8.59], [4.46, 3.56, 2.89], [1.99, 5.82, 0.24], [1.07, 4.23, 8.85], [4.84, 7.57, 2.01], [5.36, 5.96, 8.06], [6.51, 7.9, 9.19], [2.55, 6.62, 2.74], [9.66, 3.27, 1.76], [3.71, 2.46, 0.88], [5.85, 0.99, 3.41]], "Fe": [[7.0, 6.52, 1.22], [5.24, 2.69, 7.04], [8.9, 7.44, 2.37], [0.24, 8.15, 10.24], [9.0, 3.6, 4.75], [0.3, 5.11, 3.19], [9.38, 3.05, 9.4], [1.3, 3.81, 5.06], [8.24, 5.79, 4.08], [6.97, 2.11, 5.32], [10.22, 7.44, 4.82], [3.1, 2.78, 8.58], [9.16, 9.79, 1.49], [10.09, 3.83, 6.89], [5.51, 1.85, 9.49], [2.06, 6.12, 5.39], [8.54, 1.44, 3.4], [2.88, 5.57, 8.12], [6.22, 6.43, 5.64], [7.38, 5.36, 9.25], [3.77, 4.48, 6.09], [0.41, 8.9, 7.71], [2.79, 2.05, 6.09], [9.6, 5.43, 0.25], [5.76, 8.64, 6.85], [2.71, 8.2, 0.78], [7.68, 3.41, 7.66], [4.72, 9.67, 0.19], [1.33, 10.12, 4.84], [8.45, 5.65, 6.57], [2.07, 9.92, 9.27], [0.98, 8.81, 2.54], [6.69, 0.8, 7.36], [6.83, 9.3, 2.18], [7.28, 3.34, 0.36], [7.19, 0.22, 10.19], [0.65, 0.99, 2.5], [8.14, 9.4, 8.22], [3.26, 1.21, 3.53], [0.53, 6.28, 7.29], [5.29, 8.73, 4.41], [1.34, 1.93, 0.09], [6.99, 3.39, 3.22], [4.72, 0.52, 5.68], [4.15, 0.36, 7.97], [9.07, 10.25, 5.84], [2.72, 0.35, 1.36], [1.91, 3.07, 2.4]], "P": [[2.12, 0.12, 7.05], [0.72, 6.78, 1.68], [1.9, 7.52, 8.83], [10.25, 1.86, 5.58], [6.44, 7.11, 3.44], [8.85, 1.55, 0.83], [8.24, 4.88, 2.0], [2.16, 8.06, 4.31], [6.85, 10.14, 5.17], [8.83, 1.33, 7.85], [8.94, 7.94, 6.59], [4.66, 2.6, 4.79], [8.22, 8.2, 0.21], [5.79, 2.18, 1.59], [6.93, 4.34, 5.51], [4.18, 5.49, 1.85], [4.17, 6.82, 6.41], [4.44, 9.71, 2.53], [2.83, 4.74, 3.73], [9.43, 9.46, 3.69], [4.93, 6.85, 10.2]]}}, "density": {"method": "The volume that VASP's r²SCAN gave after the learned potential's quench.", "known_error": "Against 31 measured amorphous metals it was 3% high on average, and its root-mean-square error in a change was 9%.", "g_per_cm3": 6.87}}